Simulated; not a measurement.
{"formula": "Ba3Sr3NbO8", "space_group": "R-3m", "property": "Bader charges", "method": {"name": "r²SCAN, with Bader's analysis of the density", "program": "our DFT code", "known_error": "In our tests on over 100 crystals, our DFT code's and VASP's mean charges of an element differed by 0.01 e in the median, and by about 0.3 e at most, in perchlorates, where our DFT code's match a calculation with all the electrons."}, "notes": ["Sites are numbered by element in the order of the structure's list, and are given only where an element's atoms differ by 0.05 e or more.", "A Bader charge is not an oxidation state: in a salt it's usually smaller, and in an alloy it also counts how the atoms share the space.", "Our own script averages the atoms' charges, and gives any maximum of the density on a bond between two like atoms of a non-metal or metalloid to those atoms.", "The remaining notes are on the crystal's structure and ground state.", "Without a U, r²SCAN can turn an insulating oxide or halide with moments into a metal.", "r²SCAN can give a metal moments that are too large, or that the real one lacks, and can choose the wrong order."], "caution": "Some of these results are doubtful; see the notes after them.", "structure": {"cell": {"a": 7.274, "c": 18.722}, "sites": [["Ba", "9d", 0.5, 0, 0.5], ["Sr", "9e", 0.5, 0, 0], ["Nb", "3a", 0, 0, 0], ["O", "6c", 0, 0, 0.2573], ["O", "18h", 0.1322, 0.8678, 0.0612]], "relaxed_in": "r²SCAN", "starting_structure": "a calculated one from the Alexandria database"}, "values": {"mean_charges_e": null}, "ground_state": {"method": "r²SCAN", "program": "our DFT code", "energy_above_hull_meV_per_atom": 90, "magnetic_order": "ferromagnetic", "kind_of_order_is_decided_in_this_method": false}, "notes_on_the_results": {"notes": ["A run for this analysis departs from the ground state's: a moment differs by 0.81 μB. So one of the two isn't converged, or they are in different states. For that reason its figures, which follow, don't count as the crystal's values.", "Bader charges, in e, as each element's mean: Ba +1.37, Sr +1.55, Nb +2.80 and O −1.45.", "Where an element's atoms differ, their charges by site are: O1 −1.51 and O2 −1.43.", "The atoms' regions have mean volumes, in Å³, of: Ba 28.2, Sr 18.3, Nb 9.1 and O 17.2.", "The remaining notes are on the crystal's structure and ground state.", "The magnetic order is undecided, since no order with opposed spins was tried.", "The ground state's Fermi level lies about 1.0 eV above a gap of about 2.8 eV, with 1 electron between them for every 15 atoms."]}, "run_times": {"this_property": ["Our DFT code, r²SCAN single point with Bader charges (15 atoms, 7×7×7 k-mesh, spin-polarised): 33 s on 16 vCPUs (AMD EPYC)."]}}